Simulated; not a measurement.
{"formula": "Ba2TeSe2", "space_group": "I4/mmm", "property": "point defect", "of": {"defect": "Cl on Se's site"}, "method": {"name": "HSE06 supercell at one k-point, with the atoms held where r²SCAN+rVV10 left them after a search in PBEsol, and corrected for its size", "program": "VASP 6.6.1, with our DFT code for the band gap and the permittivities, and pydefect 0.10.1 for the correction"}, "notes": ["Charges from +1 to −1 were calculated, in a supercell of 50 atoms whose images lie 11.0 Å apart. There, at one mean-value k-point, away from Γ, VASP relaxed eleven defect structures with PBEsol, and then, with r²SCAN+rVV10, the best at each charge that the defect held. A relaxation stops, often at its first step in the second functional, once it is predicted to gain under 4 meV more in the first or 8 meV in the second, and that gain is counted. One that runs out of steps may have up to 50 meV left. The size correction (after Kumagai and Oba) uses a static permittivity of 12 to 27 by axis.", "Only the nearest neighbours are listed, so longer bonds may be left out.", "The remaining notes are on the crystal's structure and ground state.", "The gap in r²SCAN+rVV10 is typically 20 to 30% too narrow, by our tests."], "structure": {"cell": {"a": 4.527, "c": 16.624}, "sites": [["Ba", "4e", 0, 0, 0.3676], ["Te", "2a", 0, 0, 0], ["Se", "4e", 0, 0, 0.1709]], "relaxed_in": "r²SCAN+rVV10", "starting_structure": "a calculated one from the Alexandria database"}, "values": {"host_band_gap_eV": 1.97, "stable_charges": [1, -1], "further_charges_may_be_stable": true, "transition_levels": [{"charges": "+1/-1", "above_valence_band_eV": 1.24, "below_conduction_band_eV": 0.72}]}, "ground_state": {"method": "r²SCAN+rVV10", "program": "our DFT code", "energy_above_hull_meV_per_atom": 30, "magnetic_order": "none"}, "notes_on_the_results": {"notes": ["VASP then ran HSE06 on three of the defect's structures and on the perfect cell, with the atoms held. Those are the states that were stable in r²SCAN or might become so, and the hybrid hasn't tested any other charge. The valence-band top is the perfect cell's highest level, moved by r²SCAN's step from its k-point to the true top, and the gap of 2.0 eV is HSE06's by our DFT code. These values leave out spin–orbit coupling, which narrows the ground state's gap by 0.09 eV.", "As the Fermi level rises through the gap, the defect's charge goes from +1 to −1. (+1/−1) lies 1.24 eV above the valence-band top and 0.72 eV below the conduction-band bottom. It takes more than one electron at once, but there the charge 0 lies 0.05 eV higher, so near that a negative U isn't shown.", "Counting from the valence-band top, the study from r²SCAN+rVV10's energies, in the same gap, has (+1/0) at 1.16 eV; (0/−1) at 1.20 eV.", "At a charge of +1, it has 1 Te at 3.09 Å and 5 Ba at 3.23 to 3.32 Å, where Se had 1 Te at 2.84 Å and 5 Ba at 3.27 Å. At a charge of −1, it has 5 Ba at 2.93 to 3.35 Å and 1 Te at 3.35 Å, where Se had 1 Te at 2.84 Å and 5 Ba at 3.27 Å, and lies 0.7 Å off the site."], "on_the_method": {"known_error": "Twenty donors' levels were 0.13 eV from measured ones on average, but the eight deeper than 0.1 eV were 0.3 off and the worst 1.2."}}, "run_times": {"this_property": ["Our DFT code, r²SCAN single point, 2 runs (5 atoms): 6 s (75 k-points) and 6 s (243 k-points) on 4 vCPUs (AMD EPYC).", "Our DFT code, r²SCAN single point with band energies, 3 runs (5 atoms, 75 k-points): from 7 s (bands at 16 k-points) to 11 s (bands at 56 k-points) on 4 vCPUs (AMD EPYC), summing to 25 s.", "Our DFT code, HSE06 single point with band energies (5 atoms, 75 k-points, bands at 5 k-points): 60 s on 16 vCPUs (Intel Xeon).", "Our DFT code, r²SCAN single point with band energies (5 atoms, 147 k-points, bands at 4 k-points): 6 s on 4 vCPUs (Intel Xeon).", "Our DFT code, r²SCAN DFPT Γ-point phonons, permittivity and Born charges with their ground state (5 atoms, 100 k-points, 600-point k-mesh for the density and further k-points of its own for the field's response): 98 s on 4 vCPUs (Intel Xeon).", "pydefect, finite-size charge corrections, 12 runs: 2 to 3 s each on 4 vCPUs (AMD EPYC), summing to 33 s.", "Its runs, timed or not, include those on the perfect crystal, and the semilocal search for the defect's structures."]}}